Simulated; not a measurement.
{"formula": "MnUO4", "space_group": "Cmmm", "property": "magnetic ground state among collinear orders", "method": {"name": "r²SCAN+U (U = 1.7 eV on Mn and 1 eV on uranium)", "program": "dft", "known_error": "On oxides and halides with a U in our tests, it told rightly whether a magnet has a net moment or is an antiferromagnet in 158 of 184, missed measured ordered moments by 0.3 μB on average, and gave an order to 10 of 11 that really have none."}, "notes": ["The moments are spins alone, and a site's is that within a sphere whose radius is about 0.4 of its atom's shortest bond.", "The values with spin–orbit coupling rest on a further run, with no atom moved and the spins started along c. All the others leave it out.", "A measured crystal that otherwise matches it is reported with a distortion to a lower symmetry, which the calculated one lacks.", "In our tests on oxides of divalent Mn or Ni, the gap in r²SCAN with a U was mostly too narrow, by up to 1.8 eV.", "With spin–orbit coupling a gap in r²SCAN+U is usually too narrow, so it needn't be nearer the real one than the gap without."], "caution": "Some of these results are doubtful; see the notes after them.", "values": {"magnetic_order": "ferromagnetic", "kind_of_order_is_decided_in_this_method": true, "net_moment_μB_per_formula_unit": 5.0, "magnetisation_T": 0.74, "site_moments_μB": {"Mn": 4.13, "U": 0.19}, "with_spin_orbit": {"sizes_of_spin_moments_μB": {"Mn": 4.13, "U": 0.17}, "net_spin_moment_μB_per_formula_unit": 4.99}, "without_it_on_the_same_k_points": {"sizes_of_spin_moments_μB": {"Mn": 4.13, "U": 0.19}, "net_spin_moment_μB_per_formula_unit": 5.0}, "list_of_orders": [{"order": "parallel spins", "energy_meV_per_magnetic_atom": 0}, {"order": "spins opposed in none of the Mn–Mn pairs at 3.51 Å, half at 4.74 Å and none at 6.66 Å", "energy_meV_per_magnetic_atom": 4.8}, {"order": "spins opposed in none of the Mn–Mn pairs at 3.51 Å, all at 4.74 Å and none at 6.66 Å", "energy_meV_per_magnetic_atom": 5.8}, {"order": "spins opposed in none of the Mn–Mn pairs at 3.51 Å, half at 4.74 Å and all at 6.66 Å", "energy_meV_per_magnetic_atom": 6.0}, {"order": "spins opposed in all of the Mn–Mn pairs at 3.51 Å, half at 4.74 Å and all at 6.66 Å", "energy_meV_per_magnetic_atom": 8.9}]}, "measured": ["The measured magnetic order of its Mn atoms is antiferromagnetic, at low temperature, for the crystal whose published structure has space group Imma (Bertaut et al., Journal de Physique et le Radium, 1962).", "A real order can be non-collinear, or repeat over a longer distance than any of the few arrangements that are calculated.", "Measured on MnUO4 (Imma): ordered moment 4.9 μB (for Mn, neutron diffraction)."], "structure": {"cell": {"a": 6.658, "b": 6.74, "c": 3.51}, "sites": [["Mn", "2a", 0, 0, 0], ["U", "2c", 0.5, 0, 0.5], ["O", "4h", 0.207, 0, 0.5], ["O", "4i", 0, 0.309, 0]], "relaxed_in": "r²SCAN+U (U = 1.7 eV on Mn and 1 eV on uranium)", "starting_structure": "a calculated one from the Alexandria database"}, "ground_state": {"method": "r²SCAN+U", "program": "dft", "energy_above_hull_meV_per_atom": 17}, "notes_on_the_results": {"notes": ["By their coarse meshes of k-points, the list's energies can be several meV off.", "This is the lowest state found from ten collinear starts. The list's distances and energies, per Mn, are from rougher runs with fewer k-points, on the structure relaxed from parallel spins. With the two compared states relaxed and with the full k-points, the best other state of short period (spins opposed in none of the pairs at 3.51 Å, all at 4.74 Å and none at 6.66 Å) lies 5.8 meV per Mn higher. An order that turns over less often, as with two layers up and two down, or unevenly, as with one spin in four, lies closer to parallel spins, at +4.9 meV per Mn with the full k-points, but isn't counted as the best other state. The list leaves out further states, from +8.0 up."]}}